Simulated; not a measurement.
{"formula": "LaAgGe2S6", "space_group": "C2/c", "property": "spin–orbit splittings at the band edges", "method": {"name": "r²SCAN with spin–orbit coupling", "program": "dft", "known_error": "In our tests on 11 semiconductors with no atom heavier than tellurium, r²SCAN's split-off energies were typically 5% under the measured ones (in Carrier and Wei, arXiv:cond-mat/0403409), while its gaps are usually too narrow, and its spin splittings have had only one test against measurement (Sakano et al., arXiv:1205.3005)."}, "notes": ["The bands, and so the gap, were made self-consistent with spin–orbit coupling, with no atom moved.", "The crystal has an inversion, which with time reversal keeps every level twofold, so no band's spins are split.", "Coordinates of k are in the reciprocal axes of the conventional cell.", "The remaining notes are on the crystal's structure and ground state.", "r²SCAN puts Cu's and Ag's filled d levels too high, so such a compound's gap is typically 0.6 to 1.1 eV too narrow, and can close."], "structure": {"cell": {"a": 13.208, "b": 11.428, "c": 6.865, "beta": 111.1}, "sites": [["Ag", "4e", 0, 0.2691, 0.25], ["La", "4e", 0, 0.852, 0.25], ["Ge", "8f", 0.2026, 0.4318, 0.728], ["S", "8f", 0.1192, 0.0606, 0.1607], ["S", "8f", 0.1311, 0.428, 0.9838], ["S", "8f", 0.1453, 0.2601, 0.588]], "relaxed_in": "r²SCAN", "starting_structure": "a calculated one from the Alexandria database"}, "values": {"r²SCAN_gap_without_the_coupling_eV": 1.84, "r²SCAN_gap_with_the_coupling_eV": 1.84, "valence_top_at": "near k = (0.87, 0, −0.04)", "conduction_bottom_at": "Γ", "valence_spin_splitting_meV": 0, "valence_spin_splitting_coefficient_α_eV_Å": 0, "conduction_spin_splitting_meV": 0, "conduction_spin_splitting_coefficient_α_eV_Å": 0}, "ground_state": {"method": "r²SCAN", "program": "dft", "energy_above_hull_meV_per_atom": 86, "magnetic_order": "none"}, "notes_on_the_results": {"notes": ["Without the coupling, neither edge is a threefold level that lies clear of the other bands, so no split-off energy is given."]}, "run_times": {"this_property": ["r²SCAN+SOC single point with band energies (20 atoms, 24 k-points, with a search for the band edges over many further k-points): 20 s on 16 vCPUs (AMD EPYC)."]}}